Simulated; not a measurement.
{"formula": "Nd2CuO4", "space_group": "I4/mmm", "property": "relaxed structure and ground state", "method": {"name": "MS2", "program": "VASP 6.6.1", "in_general": "The crystal is relaxed with density functional theory in VASP, a plane-wave PAW code, using MS2, a meta-GGA functional, with spin. DFT starts from a learned potential's guess (PET-MAD or PET-OMat) where that lies near the starting structure, and from the starting structure too where the guess goes far. A few collinear magnetic orders are tried wherever a moment survives, and the relaxation keeps the starting symmetry unless such an order lowers it. All this is at 0 K, for perfectly ordered crystals, without zero-point energy, spin–orbit coupling, a Hubbard U or long-range dispersion forces. VASP gives the energies, forces and stresses, and our own optimiser moves the atoms and the cell, with the stress corrected for the finite cutoff. In our tests, runs on one structure settled in states up to 0.17 eV per atom apart, and volumes were up to 8% too small.", "caveats": ["Holding 4f in the core can leave false steps in formation energy against La and Lu, which keep it in the valence. We haven't measured them in MS2. A frozen 4f shell overstates the lanthanides' contraction. In our r²SCAN tests against measured cells, insulators' volumes were typically 2% too large with Pr or Nd and 1 to 2% too small with Dy to Tm, against 0.5% too large with Y, La or Lu.", "Our PAW files hold the 4f electrons of Nd in the core, as those of a trivalent ion, so its 4f moments and levels are left out unless a method treats that shell by name."]}, "notes": ["Nd is calculated as trivalent, with its 4f electrons held in the core, so their moment and levels are left out.", "Holding 4f in the core can leave false steps in formation energy against La and Lu, which keep it in the valence. We haven't measured them in MS2. A frozen 4f shell overstates the lanthanides' contraction. In our r²SCAN tests against measured cells, insulators' volumes were typically 2% too large with Pr or Nd and 1 to 2% too small with Dy to Tm, against 0.5% too large with Y, La or Lu."], "values": {"volume_Å3_per_atom": 13.47, "density_g_per_cm3": 7.33, "formation_energy_eV_per_atom": -2.657, "band_gap_eV": 0.61, "least_direct_gap_eV": 1.18, "magnetic_order_without_4f_moments": "antiferromagnetic", "net_spin_moment_without_4f_moments_μB_per_formula_unit": 0.0, "largest_atomic_spin_moment_without_4f_moments_μB": 0.54}, "structure": {"cell": {"a": 3.934, "c": 12.183}, "sites": [["Nd", "4e", 0, 0, 0.3506], ["Cu", "2a", 0, 0, 0], ["O", "4c", 0, 0.5, 0], ["O", "4d", 0, 0.5, 0.25]], "relaxed_in": "MS2", "starting_structure": "a measured one from the Crystallography Open Database", "before_relaxation": {"space_group": "I4/mmm", "cell": {"a": 3.949, "c": 12.187}, "sites": [["Nd", "4e", 0, 0, 0.3511], ["Cu", "2a", 0, 0, 0], ["O", "4c", 0, 0.5, 0], ["O", "4d", 0, 0.5, 0.25]]}}, "measured": ["Measured at 293 K: a = 3.949 Å and c = 12.187 Å (Makarova et al., Acta Crystallographica B, 1996; COD 2101454). The relaxed volume is 0.8% smaller. In the measured cell, the relaxed fractional coordinates put every atom within 0.01 Å of its measured place."], "notes_on_the_results": {"notes": ["Relaxed Nd₂CuO₄: space group I4/mmm, 7 atoms in the primitive cell, 13.47 Å³ per atom, 7.33 g/cm³", "Neighbours: Nd has 8 O (4 at 2.32 and 4 at 2.68 Å) [NdO₈ cube]. Cu has 4 O at 1.97 Å [CuO₄ square]. O1 has 2 Cu at 1.97 Å (180° apart) and 4 Nd at 2.68 Å. O2 has 4 Nd at 2.32 Å. The shortest Nd–Cu distance is 3.32 Å, Nd–Nd 3.64 Å and Cu–Cu 3.93 Å.", "Formation energy: −2.657 eV per atom, from double hcp Nd (space group P6_3/mmc), fcc Cu (space group Fm-3m) and O₂ molecules.", "Magnetism: antiferromagnetic, with no net moment. Spins are opposed in all of the Cu–Cu pairs at 3.93 Å and in none at 5.56 Å. The spins form alternating (110) layers, 2.8 Å apart. The pairs that O bridges at over 140° are Cu–O–Cu at 3.93 Å (180°), all opposed. The moments within atomic spheres, whose radii are about 0.4 of each atom's shortest bond and so grow with it, are Cu ±0.54 μB. Nd's 4f moment is left out, since its 4f electrons are held in the core.", "This is the lowest state found from five collinear starts. On the structure relaxed from parallel spins, rougher runs with fewer k-points give the states these energies in meV per Cu, by the share of Cu–Cu pairs that are opposed: this order (all at 3.93 Å), −155; parallel (0.3 μB on Cu), −42; no moments, 0. With the full k-points, and relaxed only where that promised a gain, this state lies 112 meV per Cu below parallel spins. In the list, the states at −42 and 0 are metals.", "Band gap (MS2): 0.61 eV, indirect. The least direct gap is 1.18 eV. That is in the zone of the magnetic cell, which is twice as large as the crystal's primitive cell and folds its bands."]}, "run_times": {"this_calculation": ["VASP, MS2 single point, 12 runs: from 59 s (7 atoms, 200 k-points, light settings) to 19 min (7 atoms, 512 k-points, spin-polarised) on 4 vCPUs, summing to 68 min.", "VASP, MS2 single point, 5 runs (14 atoms, spin-polarised): from 7.1 min (144 k-points, light settings) to 19 min (120 k-points) on 16 vCPUs (AMD EPYC), summing to 63 min.", "The learned potential PET-OMat, finite-difference Hessian to precondition DFT's relaxation, 4 runs: from 8 s to 13 s (both of those: 14 atoms) on 4 vCPUs, summing to 38 s.", "VASP, MS2 relaxation, 4 runs (3 steps): from 2.9 min (7 atoms, 243 k-points) to 57 min (14 atoms, 256 k-points, spin-polarised) on 16 vCPUs (AMD EPYC), summing to 2.1 h.", "VASP, MS2 single point with band energies, 2 runs (14 atoms, 256 k-points, spin-polarised): 40 min (bands at 128 k-points) and 63 min (bands at 257 k-points) on 16 vCPUs (AMD EPYC).", "Together these used 82 vCPU-hours."]}}